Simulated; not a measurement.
{"series": "recombinative desorption, as the reaction changes (crystal: Si₀.₅Ge₀.₅; face: (001)-2×1; cover of the other sites: none; site: the two atoms of one dimer; site's atoms: Si and Ge; strain: that of growth on Si)", "what_changes": "the reaction", "about": "These values are gathered from the members' own records, and the series may have further members that aren't given here. A pair of members is compared in the methods that have both. The methods disagree on it if two put it in opposite orders, each by more than any stated margin, and it's otherwise too close to tell if one is within that margin. Signs are counted likewise. A percentage is null where the mean size is within the margin. Agreement between methods doesn't show that they're right.", "quantities": [{"quantity": "the largest rise on the whole way from the reactants to the products, any desorption included, in eV", "methods_and_checks": ["Plane-wave PAW DFT on slabs in the DFT code, with no zero-point terms. A learned potential proposed the structures, r²SCAN+rVV10 converged them, and any other method is a single point on those. This sort of step missed our check against measurements. Against 6 measured barriers to the desorption of H₂ from Si, Ge and diamond, and of HCl and HBr from Ge, with zero-point terms added and the lowest of our mechanisms for each, r²SCAN+rVV10 was off by 0.33 eV on average (15% of their mean size), and too high in 4. On the same structures the error was 0.34 eV (15%) in HSE06-D3(BJ), 0.43 eV (19%) in rev-vdW-DF2, 0.49 eV (21%) in RPBE. Of 8 differences over 0.3 eV between those cases, r²SCAN+rVV10 had the right sign in 8, and was off by 0.63 eV (39%) on average. Most of the references rest on desorption peaks with an assumed prefactor, and are uncertain by about 15%. The largest misses, on diamond, are each for one mechanism. RPBE has no dispersion term, so can put a state that dispersion binds, as it does a large adsorbed molecule, far too high. The methods' agreement is therefore also counted without it."], "members": [{"member": "Cl* + H* → HCl(g), at the two atoms of one dimer (Si–Cl and Ge–H)", "note": "No saddle was found. Its own record lists a doubt.", "r²SCAN+rVV10": 2.41, "HSE06-D3(BJ)": 2.35, "rev-vdW-DF2": 2.04, "RPBE": 1.78}, {"member": "H* + H* → H₂(g), at the two atoms of one dimer (Si–H and Ge–H)", "note": "Its own record lists a doubt.", "r²SCAN+rVV10": 1.98, "HSE06-D3(BJ)": 1.95, "rev-vdW-DF2": 1.72, "RPBE": 1.74}], "agreement": {"margin": 0.03, "all methods but RPBE": {"on_each_member's_sign": {"agree": 2, "disagree": 0}, "on_each_pair's_order": {"agree": 1, "disagree": 0}}, "all methods": {"on_each_member's_sign": {"agree": 2, "disagree": 0}, "on_each_pair's_order": {"agree": 1, "disagree": 0}}, "HSE06-D3(BJ) against r²SCAN+rVV10": {"on_each_member's_sign": {"agree": 2, "disagree": 0}, "on_each_pair's_order": {"agree": 1, "disagree": 0}, "mean_difference": -0.045, "mean_absolute_difference_as_percent_of_the_mean_size": 2.1, "mean_absolute_difference_in_changes_between_members_as_percent_of_their_mean_size": 7.0}, "rev-vdW-DF2 against r²SCAN+rVV10": {"on_each_member's_sign": {"agree": 2, "disagree": 0}, "on_each_pair's_order": {"agree": 1, "disagree": 0}, "mean_difference": -0.315, "mean_absolute_difference_as_percent_of_the_mean_size": 14.4, "mean_absolute_difference_in_changes_between_members_as_percent_of_their_mean_size": 25.6}, "RPBE against r²SCAN+rVV10": {"on_each_member's_sign": {"agree": 2, "disagree": 0}, "on_each_pair's_order": {"agree": 1, "disagree": 0}, "mean_difference": -0.435, "mean_absolute_difference_as_percent_of_the_mean_size": 19.8, "mean_absolute_difference_in_changes_between_members_as_percent_of_their_mean_size": 90.7}}}, {"quantity": "the reaction energy, in eV", "methods_and_checks": ["Plane-wave PAW DFT on slabs in the DFT code, with no zero-point terms. A learned potential proposed the structures, r²SCAN+rVV10 converged them, and any other method is a single point on those. This sort of step missed our check against measurements. Against 6 measured barriers to the desorption of H₂ from Si, Ge and diamond, and of HCl and HBr from Ge, with zero-point terms added and the lowest of our mechanisms for each, r²SCAN+rVV10 was off by 0.33 eV on average (15% of their mean size), and too high in 4. On the same structures the error was 0.34 eV (15%) in HSE06-D3(BJ), 0.43 eV (19%) in rev-vdW-DF2, 0.49 eV (21%) in RPBE. Of 8 differences over 0.3 eV between those cases, r²SCAN+rVV10 had the right sign in 8, and was off by 0.63 eV (39%) on average. Most of the references rest on desorption peaks with an assumed prefactor, and are uncertain by about 15%. The largest misses, on diamond, are each for one mechanism. RPBE has no dispersion term, so can put a state that dispersion binds, as it does a large adsorbed molecule, far too high. The methods' agreement is therefore also counted without it."], "members": [{"member": "Cl* + H* → HCl(g), at the two atoms of one dimer (Si–Cl and Ge–H)", "note": "Its own record lists a doubt.", "r²SCAN+rVV10": 2.41, "HSE06-D3(BJ)": 2.35, "rev-vdW-DF2": 2.04, "RPBE": 1.71}, {"member": "H* + H* → H₂(g), at the two atoms of one dimer (Si–H and Ge–H)", "note": "Its own record lists a doubt.", "r²SCAN+rVV10": 1.56, "HSE06-D3(BJ)": 1.52, "rev-vdW-DF2": 1.18, "RPBE": 1.04}], "agreement": {"margin": 0.03, "all methods but RPBE": {"on_each_member's_sign": {"agree": 2, "disagree": 0}, "on_each_pair's_order": {"agree": 1, "disagree": 0}}, "all methods": {"on_each_member's_sign": {"agree": 2, "disagree": 0}, "on_each_pair's_order": {"agree": 1, "disagree": 0}}, "HSE06-D3(BJ) against r²SCAN+rVV10": {"on_each_member's_sign": {"agree": 2, "disagree": 0}, "on_each_pair's_order": {"agree": 1, "disagree": 0}, "mean_difference": -0.05, "mean_absolute_difference_as_percent_of_the_mean_size": 2.5, "mean_absolute_difference_in_changes_between_members_as_percent_of_their_mean_size": 2.4}, "rev-vdW-DF2 against r²SCAN+rVV10": {"on_each_member's_sign": {"agree": 2, "disagree": 0}, "on_each_pair's_order": {"agree": 1, "disagree": 0}, "mean_difference": -0.375, "mean_absolute_difference_as_percent_of_the_mean_size": 18.9, "mean_absolute_difference_in_changes_between_members_as_percent_of_their_mean_size": 1.2}, "RPBE against r²SCAN+rVV10": {"on_each_member's_sign": {"agree": 2, "disagree": 0}, "on_each_pair's_order": {"agree": 1, "disagree": 0}, "mean_difference": -0.61, "mean_absolute_difference_as_percent_of_the_mean_size": 30.7, "mean_absolute_difference_in_changes_between_members_as_percent_of_their_mean_size": 21.2}}}]}